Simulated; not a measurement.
{"material": "amorphous Ge₄₇In₁₃Te₄₀", "nominal_atomic_percent": {"Ge": 47.0, "In": 13.0, "Te": 40.0}, "how_its_cells_were_made": "A learned potential (a NEP) cooled 6 melts of about 100 atoms (starting temperature 1200 K) at 0.7 K/ps, under 0.3 GPa, and another, PET-MAD, annealed them. VASP, in r²SCAN+rVV10 without spin, then relaxed each glass's atoms and volume at 0 K. The melts were cooled under a load, which was chosen to bring six trial glasses near their measured densities. So fast a quench leaves more disorder than a real glass has, and the composition may really crystallise or unmix.", "cells": 6, "density": {"method": "The volume that VASP's r²SCAN+rVV10 gave after the learned potential's quench.", "known_error": "It was about 4% under the measured density in 32 chalcogenide glasses and films.", "g_per_cm3": 5.66}, "thermal_conductivity": {"method": "Calculated by the harmonic theory of Allen and Feldman, in r²SCAN+rVV10 without spin, by our plane-wave PAW DFT code. That relaxed each cell's atoms again at its volume, to 0.003 eV/Å, and found its force constants by perturbation theory, at 300 eV and Γ. They were interpolated to 4×4×4 wavevectors. The long-ranged forces of the Born charges are left out in every cell, and the levels there are smeared by 0.05 eV. A mode's diffusivity sums its couplings to the others by the heat flux, and we gave that sum's delta function a Gaussian's standard deviation of 0.32 to 0.38 meV, which is four spacings of the lower half of the modes. The modes have Bose–Einstein statistics, and the structure is frozen at every temperature. Anharmonicity, the long free paths of sound waves, any electrons' heat and a film's interfaces are left out.", "known_error": "It usually reads low, and it failed its check on changes. For about 35 chalcogenide glasses and films at room temperature, it gave a median of about 0.75 of the measured value, and 0.6 to 1.15 for eight in ten. Most bulk selenides read about 0.7, as did Ge₂Sb₂Te₅, the best-measured film, while one laboratory's films and two Te-rich glasses mostly read high. It followed the changes among bulk Ge–Ga–Se glasses, but among like tellurides it did worse than assuming none. Other temperatures are unchecked, and many such glasses soften or crystallise below 600 K.", "numerical_tests": "In tests on about ten chalcogenide cells, another k-point moved the value at 300 K by up to 4%, and the recommended 500 eV by about 1% at most. Leaving out the Born charges' forces lowered it by 2 to 6%. VASP's force constants, with our own sum, gave 7% more in one cell. Twice the atoms moved GeSe₂'s by −1 ± 3%.", "at_300_k_w_per_m_k": 0.172, "its_standard_error_over_the_cells": 0.003, "by_cell_at_300_k_w_per_m_k": {"1": 0.176, "2": 0.174, "3": 0.177, "4": 0.173, "5": 0.175, "6": 0.157}, "thermal_diffusivity_at_300_k_mm2_per_s": 0.126, "by_temperature_w_per_m_k": {"100 K": 0.157, "150 K": 0.166, "200 K": 0.169, "250 K": 0.171, "300 K": 0.172, "400 K": 0.173, "500 K": 0.174, "600 K": 0.174}, "notes_on_the_results": {"cautions": ["Cell 1: Its response to a field was very uneven, or off by over 10% by the program's estimate, so it was run again without the field.", "Cell 5: Its response to a field was very uneven, or off by over 10% by the program's estimate, so it was run again without the field."]}}, "minimum_thermal_conductivity": {"method": "Cahill and Pohl's formula, for comparison, with the speeds of sound from Voigt's averages of VASP's r²SCAN+rVV10 elastic constants. For those a learned potential proposed how the ions follow a strain.", "known_error": "It reads high. For about 35 chalcogenides, the value at 300 K was a median 1.3 times the measured one, and 1.1 to 2.1 for eight in ten. Such cells' Young's moduli average about 14% under the measured ones, so the speeds are probably a little low.", "longitudinal_and_transverse_speeds_km_per_s": [2.94, 1.67], "at_300_k_w_per_m_k": 0.36, "at_high_temperature_w_per_m_k": 0.37}, "thermodynamics": {"method": "Our harmonic sums over the same r²SCAN+rVV10 modes of our DFT code, at constant volume.", "known_error": "They weren't checked against measurements. They leave out anharmonicity, expansion, the glass transition and the configurational entropy.", "heat_capacity_j_per_g_k": {"100 K": 0.19, "150 K": 0.218, "200 K": 0.23, "250 K": 0.237, "300 K": 0.24, "400 K": 0.244, "500 K": 0.246, "600 K": 0.247}, "vibrational_entropy_at_300_k_j_per_k_and_mole_of_atoms": 43.9, "zero_point_energy_mev_per_atom": 22.5}, "vibrations": {"method": "Our sums over the same harmonic r²SCAN+rVV10 modes and Allen–Feldman diffusivities of our DFT code, with the cells pooled. A participation ratio is 1 where all atoms share a mode's energy equally.", "known_error": "They weren't checked against measurements. In four cells of various glasses, VASP's wavenumbers agreed within about 5 cm⁻¹ (root mean square). So small a cell describes the lowest band poorly, and overstates a localised mode's participation ratio.", "columns": ["per cent of the modes", "their mean diffusivity in mm²/s", "per cent of the conductivity at 300 K", "their mean participation ratio at Γ"], "by_wavenumber_per_cm": {"0 to 20": [1.3, 0.716, 7.6, 0.19], "20 to 40": [8.9, 0.299, 21.8, 0.38], "40 to 60": [14.3, 0.221, 25.9, 0.45], "60 to 80": [13.6, 0.166, 18.3, 0.46], "80 to 100": [9.4, 0.116, 8.9, 0.4], "100 to 120": [6.7, 0.085, 4.6, 0.27], "120 to 140": [7.0, 0.065, 3.7, 0.26], "140 to 160": [7.5, 0.055, 3.3, 0.24], "160 to 180": [8.0, 0.042, 2.6, 0.2], "180 to 200": [7.2, 0.03, 1.7, 0.17], "200 to 220": [5.4, 0.023, 0.9, 0.13], "220 to 240": [3.9, 0.013, 0.4, 0.1], "240 to 260": [3.6, 0.013, 0.3, 0.09], "260 to 280": [2.5, 0.006, 0.1, 0.07], "280 to 300": [0.7, 0.002, 0.0, 0.04]}}, "run_times": ["r²SCAN+rVV10 relaxation, perturbation theory with a field and Allen–Feldman sums in our DFT code, 2 runs (97 atoms): 892 to 893 s each on 16 vCPUs (AMD EPYC).", "r²SCAN+rVV10 relaxation, perturbation theory and Allen–Feldman sums in our DFT code, 6 runs (97 to 103 atoms): 701 to 1,014 s each on 16 vCPUs (AMD EPYC)."]}